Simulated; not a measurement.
{"formula": "YCo6Si4", "space_group": "P-6m2", "property": "Bader charges", "method": {"name": "r²SCAN, with Bader's analysis of the density", "program": "our DFT code", "known_error": "In our tests on over 100 crystals, our DFT code's and VASP's mean charges of an element differed by 0.01 e in the median, and by about 0.3 e at most, in perchlorates, where our DFT code's match a calculation with all the electrons."}, "notes": ["Sites are numbered by element in the order of the structure's list, and are given only where an element's atoms differ by 0.05 e or more.", "A Bader charge is not an oxidation state: in a salt it's usually smaller, and in an alloy it also counts how the atoms share the space.", "Our own script averages the atoms' charges, and gives any maximum of the density on a bond between two like atoms of a non-metal or metalloid to those atoms.", "Electrons between the atoms, as in an electride, count as an atom's unless the density has a maximum there.", "The remaining notes are on the crystal's structure and ground state.", "r²SCAN puts the magnetic metals Cr, Fe and Co too low in energy beside many of their compounds, so one that has been made can seem unstable, most of all where that element is among its competing phases.", "r²SCAN can give a metal moments that are too large, or that the real one lacks, and can choose the wrong order."], "structure": {"cell": {"a": 6.534, "c": 3.596}, "sites": [["Y", "1a", 0, 0, 0], ["Co", "3j", 0.5336, 0.4664, 0], ["Co", "3k", 0.2058, 0.7942, 0.5], ["Si", "1c", "1/3", "2/3", 0], ["Si", "3k", 0.8, 0.2, 0.5]], "relaxed_in": "r²SCAN", "starting_structure": "a calculated one from the Alexandria database"}, "values": {"mean_charges_e": {"Y": 1.7, "Co": -0.4, "Si": 0.17}, "charges_of_unlike_sites_e": {"Si1": 0.42, "Si2": 0.08}, "mean_basin_volumes_Å3": {"Y": 13.4, "Co": 12.0, "Si": 11.9}}, "ground_state": {"method": "r²SCAN", "program": "our DFT code", "energy_above_hull_meV_per_atom": 10, "magnetic_order": "antiferromagnetic"}, "run_times": {"this_property": ["Our DFT code, r²SCAN single point with Bader charges (22 atoms, 448 k-points, spin-polarised): 3.6 min on 16 vCPUs (AMD EPYC)."]}}